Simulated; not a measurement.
{"material": "amorphous Ge₄₅Ga₁₇Se₂₆Te₁₂", "nominal_atomic_percent": {"Ga": 17.0, "Ge": 45.0, "Se": 26.0, "Te": 12.0}, "how_its_cells_were_made": "A learned potential (a NEP) cooled 6 melts of about 100 atoms (starting temperature 1200 K) at 0.7 K/ps, under 0.3 GPa, and another, PET-MAD, annealed them. VASP, in r²SCAN+rVV10 without spin, then relaxed each glass's atoms and volume at 0 K. The melts were cooled under a load, which was chosen to bring six trial glasses near their measured densities. So fast a quench leaves more disorder than a real glass has, and the composition may really crystallise or unmix.", "cell": "Number 5 of 6. One cell's values scatter about the glass's.", "atoms_in_the_cell": {"Ga": 16, "Ge": 44, "Se": 25, "Te": 12}, "structure": {"method": "A learned potential's quench, last relaxed in r²SCAN+rVV10 by our DFT code.", "cubic_cell_side_angstrom": 13.66, "positions_angstrom": {"Ga": [[12.46, 8.08, 1.84], [13.35, 0.65, 4.58], [8.69, 11.17, 8.4], [9.38, 9.51, 0.43], [7.95, 9.1, 7.43], [11.84, 2.15, 10.94], [6.15, 7.73, 1.1], [6.86, 2.84, 0.17], [11.35, 5.51, 11.07], [8.7, 3.82, 10.52], [5.6, 12.5, 5.39], [10.87, 12.29, 2.62], [1.06, 3.96, 8.88], [13.25, 7.64, 9.56], [12.77, 11.27, 13.35], [1.66, 11.18, 10.82]], "Ge": [[1.68, 9.65, 7.23], [1.23, 13.56, 10.18], [7.14, 0.58, 8.4], [4.48, 7.03, 6.66], [3.96, 5.77, 2.75], [3.33, 1.24, 10.28], [8.69, 3.72, 3.51], [1.77, 2.93, 6.81], [1.45, 0.5, 6.42], [0.73, 6.41, 4.7], [9.28, 0.35, 5.26], [0.92, 3.97, 4.73], [6.01, 10.72, 12.61], [12.86, 0.01, 0.04], [4.73, 1.07, 8.33], [3.72, 13.08, 6.84], [2.32, 2.71, 1.38], [3.78, 10.82, 7.85], [8.83, 6.78, 7.97], [5.22, 5.1, 8.02], [10.53, 4.32, 5.25], [3.4, 7.51, 13.47], [4.49, 1.9, 0.31], [4.2, 3.07, 7.04], [7.15, 12.44, 0.62], [4.71, 5.02, 10.46], [12.38, 2.88, 4.24], [3.02, 3.65, 3.5], [11.37, 9.69, 6.71], [7.73, 12.62, 6.63], [10.88, 0.75, 1.28], [6.81, 4.38, 4.89], [5.97, 0.72, 3.94], [7.53, 4.68, 7.24], [4.88, 5.63, 0.46], [5.53, 6.39, 4.49], [8.43, 0.91, 0.71], [8.23, 1.33, 3.23], [1.02, 7.18, 0.81], [8.44, 2.7, 8.35], [9.32, 13.37, 11.77], [2.01, 7.3, 6.65], [4.95, 2.78, 4.74], [5.48, 9.28, 6.87]], "Se": [[7.5, 12.52, 10.17], [3.95, 10.84, 10.25], [12.31, 3.94, 9.36], [1.18, 10.26, 12.9], [10.75, 0.36, 9.92], [10.35, 7.44, 0.99], [2.19, 7.47, 3.04], [0.27, 1.38, 11.99], [11.38, 12.74, 4.99], [10.19, 2.2, 6.69], [9.41, 9.35, 5.42], [11.73, 2.92, 1.92], [7.47, 8.67, 12.87], [11.07, 11.26, 8.45], [12.67, 7.3, 11.8], [0.29, 9.92, 9.18], [9.06, 6.26, 10.38], [2.68, 3.55, 10.88], [12.63, 10.62, 2.04], [12.21, 7.01, 4.0], [13.56, 0.12, 8.23], [6.44, 3.35, 11.35], [1.55, 6.35, 8.84], [7.75, 4.67, 1.43], [4.17, 0.22, 12.26]], "Te": [[1.02, 0.36, 2.0], [4.28, 9.78, 0.93], [13.65, 10.33, 5.4], [0.81, 4.56, 0.24], [7.43, 7.75, 3.4], [4.73, 10.18, 4.52], [11.6, 7.09, 7.51], [4.27, 7.56, 10.94], [10.38, 3.58, 12.6], [8.51, 11.06, 2.48], [4.82, 13.36, 1.81], [10.49, 10.81, 12.08]]}}, "density": {"method": "The volume that VASP's r²SCAN+rVV10 gave after the learned potential's quench.", "known_error": "It was about 4% under the measured density in 32 chalcogenide glasses and films.", "g_per_cm3": 5.09}, "thermal_conductivity": {"method": "Calculated by the harmonic theory of Allen and Feldman, in r²SCAN+rVV10 without spin, by our plane-wave PAW DFT code. That relaxed the cell's atoms again at its volume, to 0.003 eV/Å, and found its force constants by perturbation theory, at 420 eV and Γ. They were interpolated to 4×4×4 wavevectors. The long-ranged forces of the Born charges are left out in this cell, where the filled and empty levels at that k-point, which may be a defect's, lie within 0.5 eV, and the levels there are smeared by 0.05 eV. A mode's diffusivity sums its couplings to the others by the heat flux, and we gave that sum's delta function a Gaussian's standard deviation of 0.5 meV, which is four spacings of the lower half of the modes. The modes have Bose–Einstein statistics, and the structure is frozen at every temperature. Anharmonicity, the long free paths of sound waves, any electrons' heat and a film's interfaces are left out.", "known_error": "It usually reads low, and it failed its check on changes. For about 35 chalcogenide glasses and films at room temperature, it gave a median of about 0.75 of the measured value, and 0.6 to 1.15 for eight in ten. Most bulk selenides read about 0.7, as did Ge₂Sb₂Te₅, the best-measured film, while one laboratory's films and two Te-rich glasses mostly read high. It followed the changes among bulk Ge–Ga–Se glasses, but among like tellurides it did worse than assuming none. Other temperatures are unchecked, and many such glasses soften or crystallise below 600 K.", "at_300_k_w_per_m_k": 0.226, "along_x_y_and_z_at_300_k_w_per_m_k": [0.243, 0.232, 0.202], "by_temperature_w_per_m_k": {"100 K": 0.196, "150 K": 0.213, "200 K": 0.22, "250 K": 0.224, "300 K": 0.226, "400 K": 0.228, "500 K": 0.229, "600 K": 0.229}}, "run_times": ["r²SCAN+rVV10 relaxation, perturbation theory and Allen–Feldman sums in our DFT code (97 atoms): 3,297 s on 16 vCPUs (Intel Xeon)."]}